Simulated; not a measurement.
{"formula": "Ti5NbZn2", "space_group": "I4/mmm", "property": "plasma frequency and Fermi velocity", "method": {"name": "r²SCAN", "program": "The DFT code and BoltzTraP2 26.3.1", "known_error": "In our tests on 28 metals, its plasma frequencies missed the measured ones by 13% in the median and were mostly too high, most of all in the magnets Fe and FeSn, at 1.7 and 2.6 times the measured."}, "notes": ["BoltzTraP2 interpolated the bands from 957 irreducible k-points. The sums over the Fermi surface are at 300 K, without spin–orbit coupling. The plasma frequency is Drude's, unscreened. All electrons are taken to have one mean free path λ, which isn't calculated. Correlations that make electrons heavier are left out.", "These are the figures of the magnetic order that is given, and can change much with that order.", "The remaining notes are on the crystal's structure and ground state.", "r²SCAN can give a metal moments that are too large, or that the real one lacks, and can choose the wrong order."], "values": {"plasma_frequency_eV": 3.33, "rms_fermi_velocity_1e5_m_per_s": 2.56, "resistivity_times_mean_free_path_1e-16_ohm_m2": 12.3, "lowest_plasma_frequency_eV": 2.34, "highest_plasma_frequency_eV": 3.73, "resistivity_times_mean_free_path_along_best_axis_1e-16_ohm_m2": 9.96, "resistivity_times_mean_free_path_along_worst_axis_1e-16_ohm_m2": 22.7, "spin_polarisation_of_current_percent": 9}, "structure": {"cell": {"a": 4.593, "c": 12.506}, "sites": [["Ti", "2a", 0, 0, 0], ["Ti", "8g", 0, 0.5, 0.1268], ["Nb", "2b", 0, 0, 0.5], ["Zn", "4e", 0, 0, 0.2489]], "relaxed_in": "r²SCAN", "starting_structure": "a calculated one from the Alexandria database"}, "ground_state": {"method": "r²SCAN", "program": "dft", "energy_above_hull_meV_per_atom": 51, "magnetic_order": "ferromagnetic"}, "notes_on_the_results": {"notes": ["The plasma frequency is 3.73 eV in the ab plane and 2.34 along c, with a root mean square of 3.33.", "The resistivity times λ is 9.96 × 10⁻¹⁶ Ω m² in the ab plane and 22.7 along c, with a harmonic mean of 12.3.", "The mean plasma frequency is 2.46 eV for the majority spin and 2.25 eV for the minority spin, which add in squares. In these sums the two spins have 0.55 and 0.53 states per eV and atom, with root-mean-square velocities of 2.64 and 2.47 × 10⁵ m/s. With one relaxation time, the current's spin polarisation is 9%, in favour of the majority spin."]}, "run_times": {"this_property": ["r²SCAN single point with band energies, 7 runs (8 atoms, 1,024 k-points, spin-polarised): from 16 s (bands at 65 k-points) to 37 s (bands at 957 k-points) on 16 vCPUs (AMD EPYC), summing to 2.9 min.", "BoltzTraP2, band interpolation and Boltzmann transport, 4 runs (8 atoms, 17 bands): from 6 s (338 irreducible k-points) to 16 s (957 irreducible k-points) on 4 vCPUs (AMD EPYC), summing to 37 s.", "Together these used 49 vCPU-minutes."]}}